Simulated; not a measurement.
{"formula": "FeAl2O4", "space_group": "Fd-3m", "property": "relaxed structure and ground state", "method": {"name": "BLYP", "program": "dft", "in_general": "The crystal is relaxed with density functional theory in a plane-wave PAW code, using BLYP, a GGA functional, with spin. DFT starts from a learned potential's guess (PET-MAD or PET-OMat) where that lies near the starting structure, and from the starting structure too where the guess goes far. A few collinear magnetic orders are tried wherever a moment survives, and the relaxation keeps the starting symmetry unless such an order lowers it. All this is at 0 K, for perfectly ordered crystals, without zero-point energy, spin–orbit coupling, a Hubbard U or long-range dispersion forces.", "caveats": ["The ground state's runs didn't search the filling of the open d or f shell, so a state of lower energy, perhaps with a gap, may have been missed."]}, "caution": "Some of these results are doubtful; see the notes after them.", "structure": {"origin_choice": 2, "cell": {"a": 8.272}, "sites": [["Fe", "8a", 0.125, 0.125, 0.125], ["Al", "16d", 0.5, 0.5, 0.5], ["O", "32e", 0.2654, 0.2654, 0.2654]], "relaxed_in": "BLYP", "starting_structure": "a calculated one from the Materials Project", "before_relaxation": {"space_group": "Fd-3m", "origin_choice": 2, "cell": {"a": 8.127}, "sites": [["Fe", "8a", 0.125, 0.125, 0.125], ["Al", "16d", 0.5, 0.5, 0.5], ["O", "32e", 0.2652, 0.2652, 0.2652]]}}, "values": {"volume_Å3_per_atom": 10.11, "density_g_per_cm3": 4.08, "formation_energy_eV_per_atom": -2.567, "band_gap_eV": 0.0, "magnetic_order": "antiferromagnetic", "net_spin_moment_μB_per_formula_unit": 0.0, "largest_atomic_spin_moment_μB": 3.18}, "notes_on_the_results": {"notes": ["Relaxed FeAl₂O₄: space group Fd-3m, 14 atoms in the primitive cell, 10.11 Å³ per atom, 4.08 g/cm³", "Neighbours: Fe has 4 O at 2.01 Å [FeO₄ tetrahedron]. Al has 6 O at 1.95 Å [AlO₆ octahedron, angles 82 to 98°]. O has 3 Al at 1.95 Å and 1 Fe at 2.01 Å. The shortest Al–Al distance is 2.92 Å, Fe–Al 3.43 Å and Fe–Fe 3.58 Å.", "Formation energy: −2.567 eV per atom, from ferromagnetic bcc Fe (space group Im-3m), fcc Al (space group Fm-3m) and O₂ molecules.", "Magnetism: antiferromagnetic, with no net moment. Spins are opposed in all of the Fe–Fe pairs at 3.58 Å. The spins form alternating (100) layers, 2.1 Å apart. The moments within atomic spheres, whose radii are about 0.4 of each atom's shortest bond and so grow with it, are Fe ±3.18, O ±0.07 μB.", "This is the lowest state found from 14 collinear starts. On the structure relaxed from parallel spins, rougher runs with fewer k-points give the states these energies in meV per Fe, by the share of Fe–Fe pairs that are opposed: this order (all at 3.58 Å), −31; 3/4 at 3.58 Å, −18.2; half at 3.58 Å, −3.8; 1/4 at 3.58 Å, −1.2; parallel, 0. With the full k-points, and relaxed only where that promised a gain, this state lies 31 meV per Fe below parallel spins. Relaxing this order promised next to no gain, so its structure is the one to which the parallel start relaxed. The list leaves out the state without moments, which lies at +1928.", "The Fe ions lie on a symmetry axis with their d level partly filled. Uniform strains that split it led to no clearly lower state, but no run started from a Jahn–Teller distortion that alternates from ion to ion. So BLYP could have missed a gap that needs such a distortion, or an order of the orbitals or charges.", "Band gap (BLYP): none, so it is a metal. The density of states at the Fermi level, averaged over about 0.1 eV, is 1.23 per eV per atom."]}, "run_times": {"this_calculation": ["BLYP single point, 23 runs: from 2 s (14 atoms, 5×5×5 k-mesh, light settings) to 30 s (14 atoms, 9×9×9 k-mesh, spin-polarised) on 4 vCPUs, summing to 4.5 min.", "BLYP relaxation (14 atoms, 7×7×7 k-mesh, spin-polarised, 5 steps): 16 s on 16 vCPUs (Intel Xeon).", "BLYP single point with band energies (14 atoms, 9×9×9 k-mesh, bands at 68 k-points, spin-polarised): 18 s on 16 vCPUs (Intel Xeon).", "Together these used 27 vCPU-minutes."]}}